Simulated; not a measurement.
{"formula": "Sc6IrAl3", "space_group": "P2_1/m", "property": "magnetic ground state among collinear orders", "method": {"name": "r²SCAN", "program": "dft", "known_error": "On metals with no moment on V to Ni or in an f shell in our tests, it told rightly whether a magnet has a net moment or is an antiferromagnet in 4 of 7, gave moments to 7 of 18 that have no magnetic order, and made weak magnets' moments several times too large. Its competing phases and elements may have used any of our builds. Put on one zero, their energies agreed within 0.13 meV per atom in nine of ten, but about one magnetic run in fifty ended in another state."}, "notes": ["The moments are spins alone, and a site's is that within a sphere whose radius is about 0.4 of its atom's shortest bond.", "A label such as Sc1 counts that element's sites, in the structure's order.", "The values with spin–orbit coupling rest on a further run, with no atom moved and the spins started along c. All the others leave it out."], "caution": "Some of these results are doubtful; see the notes after them.", "structure": {"cell": {"a": 8.307, "b": 4.797, "c": 10.474, "beta": 108.87}, "sites": [["Sc", "2e", 0.0405, 0.25, 0.4179], ["Sc", "2e", 0.2665, 0.25, 0.0035], ["Sc", "2e", 0.3652, 0.25, 0.3363], ["Sc", "2e", 0.4006, 0.25, 0.6368], ["Sc", "2e", 0.6522, 0.25, 0.1879], ["Sc", "2e", 0.8252, 0.25, 0.8338], ["Ir", "2e", 0.5433, 0.25, 0.9075], ["Al", "2e", 0.0997, 0.25, 0.7163], ["Al", "2e", 0.7295, 0.25, 0.5272], ["Al", "2e", 0.9764, 0.25, 0.1246]], "relaxed_in": "r²SCAN", "starting_structure": "a calculated one from the Alexandria database"}, "values": {"magnetic_order": "antiferromagnetic", "kind_of_order_is_decided_in_this_method": false, "net_moment_μB_per_formula_unit": 0.0, "site_moments_μB": {"Sc1": [0.16, -0.16], "Sc3": [0.36, -0.36], "Sc4": [0.14, -0.14], "Sc5": [0.05, -0.05], "Sc6": [0.09, -0.09]}, "with_spin_orbit": {"sizes_of_spin_moments_μB": {"Sc": {"from": 0.0, "to": 0.36}}}, "without_it_on_the_same_k_points": {"sizes_of_spin_moments_μB": {"Sc": {"from": 0.0, "to": 0.36}}}, "list_of_orders": [{"order": "the ground state's order (spins opposed in all of the Sc1–Sc3 pairs at 7.89 Å)", "energy_meV_per_magnetic_atom": -3.1}, {"order": "parallel spins (0.3 μB on only half of the Sc)", "energy_meV_per_magnetic_atom": 0}, {"order": "another order (0.3 μB on only half of the Sc)", "energy_meV_per_magnetic_atom": 0.2}, {"order": "no moments", "energy_meV_per_magnetic_atom": 12.7}]}, "ground_state": {"method": "r²SCAN", "program": "dft", "energy_above_hull_meV_per_atom": 47}, "notes_on_the_results": {"notes": ["By their coarse meshes of k-points, the list's energies can be several meV off.", "The magnetic order is undecided, since the lowest states are too close to rank with confidence. One of them has a net moment of 1.2 μB per formula unit, and the values are for another. Spins are parallel out to 7.97 Å, and opposed in all of the Sc3–Sc3 pairs at 8.04 Å and in none at 8.23 Å. That leaves out the Sc atoms with smaller moments. The spins form (001) layers 3.2 to 6.7 Å apart, two up and two down. DFT often gives a metal weak moments that the real one lacks, so this one's may not be real.", "This is the lowest state found from ten collinear starts. The list's distances and energies, per magnetic atom, are from rougher runs with fewer k-points, on the structure relaxed from parallel spins. With the full k-points, and relaxed only where that promised a gain, this state lies 1.8 meV per magnetic atom below parallel spins. Relaxing this order promised next to no gain, so its structure is the one to which the parallel start relaxed. The atoms that count as magnetic here are 1/6 of the Sc."]}}